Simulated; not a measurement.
{"formula": "NdRhSi2", "space_group": "Cmcm", "property": "plasma frequency and Fermi velocity", "method": {"name": "r²SCAN", "program": "Our DFT code and BoltzTraP2 26.3.1", "known_error": "In our tests on 28 metals, its plasma frequencies missed the measured ones by 13% in the median and were mostly too high, most of all in the magnets Fe and FeSn, at 1.7 and 2.6 times the measured."}, "notes": ["BoltzTraP2 interpolated the bands from 1665 irreducible k-points. The sums over the Fermi surface are at 300 K, without spin–orbit coupling. The plasma frequency is Drude's, unscreened. All electrons are taken to have one mean free path λ, which isn't calculated. Correlations that make electrons heavier are left out.", "The remaining notes are on the crystal's structure and ground state.", "Nd is calculated as trivalent, with its 4f electrons held in the core, so their moment and levels are left out. Its PAW file is pslibrary's, regenerated with an added f projector that was set by agreement with VASP."], "structure": {"cell": {"a": 4.26, "b": 16.739, "c": 4.175}, "sites": [["Nd", "4c", 0, 0.1052, 0.25], ["Rh", "4c", 0, 0.3198, 0.25], ["Si", "4c", 0, 0.4602, 0.25], ["Si", "4c", 0, 0.7505, 0.25]], "relaxed_in": "r²SCAN", "starting_structure": "a calculated one from the Materials Project"}, "values": {"plasma_frequency_eV": 4.93, "rms_fermi_velocity_1e5_m_per_s": 6.42, "resistivity_times_mean_free_path_1e-16_ohm_m2": 13.6, "lowest_plasma_frequency_eV": 3.0, "highest_plasma_frequency_eV": 6.05, "resistivity_times_mean_free_path_along_best_axis_1e-16_ohm_m2": 9.17, "resistivity_times_mean_free_path_along_worst_axis_1e-16_ohm_m2": 32.9}, "ground_state": {"method": "r²SCAN", "program": "our DFT code", "energy_above_hull_meV_per_atom": 6, "magnetic_order_without_4f_moments": "none"}, "notes_on_the_results": {"notes": ["The plasma frequency is 6.05 eV along c, 5.23 along a and 3.00 along b, with a root mean square of 4.93. On their own k-mesh, these sums have 0.42 states per eV and atom at the Fermi level.", "The resistivity times λ is 9.17 × 10⁻¹⁶ Ω m² along c, 12.3 along a and 32.9 along b, with a harmonic mean of 13.6."]}, "run_times": {"this_property": ["Our DFT code, r²SCAN single point with band energies (8 atoms, 320 k-points, bands at 102 k-points): 16 s on 4 vCPUs (AMD EPYC).", "Our DFT code, r²SCAN single point with band energies, 6 runs (8 atoms, 320 k-points): from 10 s (bands at 246 k-points) to 21 s (bands at 1,665 k-points) on 16 vCPUs (AMD EPYC), summing to 82 s.", "BoltzTraP2, band interpolation and Boltzmann transport, 4 runs (8 atoms, 5 bands): from 5 s (102 irreducible k-points) to 18 s (1,665 irreducible k-points) on 4 vCPUs (AMD EPYC), summing to 34 s.", "Together these used 25 vCPU-minutes."]}}